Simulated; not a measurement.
{"formula": "AgNiSnS4", "space_group": "Imma", "property": "magnetic ground state among collinear orders", "method": {"name": "r²SCAN", "program": "dft", "known_error": "On metals of V to Ni other than oxides and halides in our tests, it told rightly whether a magnet has a net moment or is an antiferromagnet in 82 of 96, made strong magnets' net moments 14% too large on average, and gave moments to 13 of 22 that have no magnetic order. Its competing phases and elements may have used any of our builds. Put on one zero, their energies agreed within 0.13 meV per atom in nine of ten, but about one magnetic run in fifty ended in another state."}, "notes": ["The moments are spins alone, and a site's is that within a sphere whose radius is about 0.4 of its atom's shortest bond.", "A label such as S1 counts that element's sites, in the structure's order.", "The values with spin–orbit coupling rest on a further run, with no atom moved and the spins started along c. All the others leave it out.", "The polarisation is averaged over about 0.1 eV.", "Without a U, r²SCAN can turn an insulating sulfide or selenide with moments into a metal, as r²SCAN did GaV₄S₈ in our tests, though most such metals had no gap in HSE06 either.", "r²SCAN can give a metal moments that are too large, or that the real one lacks, and can choose the wrong order."], "caution": "Some of these results are doubtful; see the notes after them.", "structure": {"cell": {"a": 7.213, "b": 7.527, "c": 10.208}, "sites": [["Ag", "4e", 0, 0.25, 0.6467], ["Ni", "4c", 0.25, 0.25, 0.25], ["Sn", "4a", 0, 0, 0], ["S", "8h", 0, 0.04, 0.246], ["S", "8i", 0.2435, 0.25, 0.0207]], "relaxed_in": "r²SCAN", "starting_structure": "a calculated one from the Alexandria database"}, "values": {"magnetic_order": "ferromagnetic", "kind_of_order_is_decided_in_this_method": true, "net_moment_μB_per_formula_unit": 1.0, "magnetisation_T": 0.084, "site_moments_μB": {"Ni": 0.93, "S1": 0.04}, "spin_polarisation_at_fermi_level_percent": 100, "whole_band_gap_of_the_insulating_spin_eV": 0.63, "with_spin_orbit": {"sizes_of_spin_moments_μB": {"Ni": 0.93}, "net_spin_moment_μB_per_formula_unit": 1.0}, "without_it_on_the_same_k_points": {"sizes_of_spin_moments_μB": {"Ni": 0.93}, "net_spin_moment_μB_per_formula_unit": 1.0}, "list_of_orders": [{"order": "parallel spins", "energy_meV_per_magnetic_atom": 0}, {"order": "spins opposed in none of the Ni–Ni pairs at 3.61 Å and half at 6.34 Å", "energy_meV_per_magnetic_atom": 5.1}, {"order": "spins opposed in all of the Ni–Ni pairs at 3.61 Å and all at 6.34 Å", "energy_meV_per_magnetic_atom": 19.7}, {"order": "spins opposed in none of the Ni–Ni pairs at 3.61 Å and 3/4 at 6.34 Å", "energy_meV_per_magnetic_atom": 26}]}, "ground_state": {"method": "r²SCAN", "program": "dft", "energy_above_hull_meV_per_atom": 47}, "notes_on_the_results": {"notes": ["By their coarse meshes of k-points, the list's energies can be several meV off.", "This is the lowest state found from nine collinear starts. The list's distances and energies, per Ni, are from rougher runs with fewer k-points, on the structure relaxed from parallel spins. With the two compared states relaxed and with the full k-points, the best other state lies 5.2 meV per Ni higher. The list leaves out further states, from +27 up.", "It is a half-metal, with its gap in the minority spin."]}}